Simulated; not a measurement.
{"formula": "ZrO2", "space_group": "P2_1/c", "property": "point defect", "of": {"defect": "Pb on Zr's site"}, "method": {"name": "DD-RSH-CAM supercell at one k-point, with the atoms relaxed from where r²SCAN left them after a search in PBEsol, and corrected for its size, with r²SCAN's changes of energy in a larger supercell of 144 atoms", "program": "VASP 6.6.1, with our DFT code for the band gap and the permittivities, and pydefect 0.10.1 for the correction", "known_error": "This sort of defect wasn't checked systematically, but donors' levels deeper than 0.1 eV were 0.4 eV from measured ones on average, and anion vacancies' 0.2 eV; those tests had no larger supercell and no relaxation in the hybrid. This method failed a later check on impurities of many sorts, though it would have passed without the cases in Ge. It missed 6 of 24 measured levels, and we allowed at most a fifth. With each missed one put at a band edge, it was off by 19% of the gap on average, and a guess of mid-gap by 28%. That leaves out 82 more, which it hadn't settled or hadn't been run for. Of the 17 in hosts other than Ge it missed 3, and was off by 14%, against that guess's 25%."}, "notes": ["Charges from +2 to −2 were calculated, in a supercell of 72 atoms whose images lie 9.6 Å apart. There, at one mean-value k-point, away from Γ, VASP relaxed 48 defect structures with PBEsol, and then, with r²SCAN, the best at each charge that the defect held. A relaxation stops, often at its first step in the second functional, once it is predicted to gain under 4 meV more in the first or 8 meV in the second, and that gain is counted. One that runs out of steps may have up to 50 meV left. The size correction (after Kumagai and Oba) uses a static permittivity of 17 to 23 by axis.", "Spin–orbit coupling is left out, and could move a level in the 6p shell of Pb by half an eV or more, though hardly one in its 6s shell.", "An electron that might trap itself beside it wasn't sought. This Pb has no valence electron left to give once the defect's charge is 0, so at +2 the further holes are on the host's atoms. Only the nearest neighbours are listed, so longer bonds may be left out.", "The remaining notes are on the crystal's structure and ground state.", "The gap in r²SCAN is typically 20 to 30% too narrow, by our tests."], "caution": "Some of these results are doubtful; see the notes after them.", "structure": {"cell": {"a": 5.154, "b": 5.225, "c": 5.332, "beta": 99.41}, "sites": [["Zr", "4e", 0.2239, 0.0422, 0.2903], ["O", "4e", 0.0503, 0.7427, 0.5222], ["O", "4e", 0.4313, 0.1674, 0.6551]], "relaxed_in": "r²SCAN", "starting_structure": "a measured one from the Crystallography Open Database"}, "values": {"host_band_gap_eV": 6.27, "stable_charges": null, "transition_levels": [{"charges": "+2/0", "above_valence_band_eV": null, "below_conduction_band_eV": null}, {"charges": "0/-2", "above_valence_band_eV": 3.67, "below_conduction_band_eV": 2.6}]}, "ground_state": {"method": "r²SCAN", "program": "our DFT code", "energy_above_hull_meV_per_atom": 0, "magnetic_order": "none"}, "notes_on_the_results": {"notes": ["VASP then relaxed the perfect cell and six of the defect's structures in DD-RSH-CAM, on the same lattice. The perfect cell's atoms moved by up to 0.05 Å, which gained 0.12 eV, and the defect's structures were given the same moves beforehand. The valence-band top is the perfect cell's highest level, moved by r²SCAN's step from its k-point to the true top. The gap of 6.27 eV is DD-RSH-CAM's by our DFT code on r²SCAN's structure, plus the 0.11 eV by which relaxing widened it at the cell's k-point. DD-RSH-CAM's share of exact exchange falls from 100% at short range to 21% at long range, which is the inverse of the crystal's electronic permittivity, and is half way between at 0.3 Å. Where a band edge is made of d levels whose shell isn't full, DD-RSH-CAM's gap can be far too wide: by 1 to 3 eV in the monoxides from MnO to NiO (Liu et al., 2020, J. Phys.: Condens. Matter 32, 015502). In our tests it is 0.7 eV too wide in TiO₂, whose shell is empty, and in LiCoO₂, whose cobalt has no moment, it is 6.5 eV where HSE06 gives 4.2.", "The study in r²SCAN has these doubts. At a charge of +2, but for the move of the valence-band top to HSE06's, holes are bound hardly more deeply than in the perfect crystal, if at all, and may lie on the host. So that charge isn't counted. Whether a charge more positive than 0 is stable isn't known, since that turns on an energy that this method can't give. The hybrid started only from its structures, so a level beside a charge of +2 isn't settled here either.", "With r²SCAN, VASP also relaxed the states that are stable or nearly so in a larger supercell, of 144 atoms whose images lie 12.5 Å apart, and corrected them likewise. That changed their energies by +0.13 eV at +2, +0.01 eV at +1, −0.01 eV at 0, −0.04 eV at −1 and −0.09 eV at −2. DD-RSH-CAM wasn't run in that cell, and its energies at those charges are given the same changes.", "As the Fermi level rises through the gap, the defect's charge seems to go from +2 to 0, then −2. (+2/0) isn't settled, and came out 1.23 eV above the valence-band top and 5.04 eV below the conduction-band bottom. It takes more than one electron at once (negative U), and there the charge +1 lies 0.10 eV higher. (0/−2) lies 3.67 eV above the valence-band top and 2.60 eV below the conduction-band bottom. It takes more than one electron at once (negative U), and there the charge −1 lies 0.17 eV higher.", "Counting from the valence-band top, the study from r²SCAN's energies, in HSE06's gap of 5.2 eV, has (+2/0) at 0.44 eV; (0/−2) at 3.03 eV. That puts (+2/0) 4.77 eV and (0/−2) 2.18 eV below HSE06's conduction-band bottom. Not all of that study's levels are settled.", "At a charge of 0, it has 7 O at 2.10 to 2.37 Å, where Zr had 7 O at 2.05 to 2.28 Å. At a charge of −2, it has 7 O at 2.25 to 2.57 Å, where Zr had 7 O at 2.05 to 2.28 Å. At a charge of +2, it has 7 O at 2.07 to 2.47 Å, where Zr had 7 O at 2.05 to 2.28 Å, and one O atom has moved 1.1 Å off its site, and two O have formed a bond of 1.47 Å.", "The defect's own relaxation in DD-RSH-CAM gained 0.07 eV at +2, 0.09 eV at +1, 0.01 eV at 0, 0.01 eV at −1 and 0.03 eV at −2.", "The following capture's numbers are only for information, and aren't settled, since one of its two states isn't counted as stable. At a charge of −2 the defect can capture a hole from the valence-band top, which frees 3.50 eV. The atoms then move, by 1.7 amu^½ Å in mass-weighted distance, and give 1.00 eV to phonons, so the emission peaks at 2.50 eV. Of that relaxation, 0.30 eV is the correction for the cell's size, mostly for the ions' polarisation beyond it. The motion and its forces are only those within the cell. By the forces that set off that motion, the phonons' mean energy is 66 meV, and so the Huang–Rhys factor is 15. That makes the band 0.61 eV wide at half its height in the cold, and 0.66 eV at 300 K. The two states' parabolas cross 1.6 eV up, which is the classical barrier to capture without light. Any error in DD-RSH-CAM's gap passes into these energies. This capture is at the level (−1/−2), 3.50 eV above the valence-band top and 2.77 eV below the conduction-band bottom. That isn't among the levels above, since the state at a charge of −1 misses being stable by 0.17 eV where it comes nearest. In that state, with one unpaired electron and 39% of the atoms' spin on one Pb, it has 7 O at 2.17 to 2.48 Å, where Zr had 7 O at 2.05 to 2.28 Å.", "This defect has no settled list of stable charges in HSE06 or DD-RSH-CAM, so the functionals aren't compared on those, or on whether it has donor or acceptor levels. The one level that can be compared is (0/−2): r²SCAN, HSE06 and DD-RSH-CAM put it 58%, 58% and 59% of the way up their gaps, and differ by 1% of the gap. Levels that aren't settled in HSE06 or DD-RSH-CAM are left out of this comparison, and the functionals may differ more on those. These results aren't independent: each hybrid starts from r²SCAN's structures and spins and tries no other charge, and r²SCAN takes HSE06's band edges.", "Across a series of dopants on Zr's site in this crystal, r²SCAN, HSE06 and DD-RSH-CAM mostly agree on the trend of the levels that all three give as values. Among 13 dopants, 30 pairs of those levels have the same charges and lie at least 5% of the gap apart in some functional, and all three put 29 of these pairs in the same order. That leaves out any level that one of them doesn't settle, on which they may agree less. On whether a dopant can turn positive, negative, both or neither anywhere in the gap, they agree for 10 of the 10 whose stable charges all three give."]}, "run_times": {"this_property": ["Our DFT code, r²SCAN DFPT permittivity and Born charges with their ground state (12 atoms, 72 k-points, further k-points of its own for the field's response): 9 s on 16 vCPUs (Intel Xeon).", "Our DFT code, RPA@r²SCAN dielectric matrix at one q-point with its ground state (12 atoms, 4 k-points, 1,272 empty bands, 150 eV screening cutoff): 15 s on 16 vCPUs (AMD EPYC).", "Our DFT code, DD-RSH-CAM single point (12 atoms, 40 k-points): 30 s on 16 vCPUs (Intel Xeon).", "Our DFT code, DD-RSH-CAM's screened stand-in single point with band energies (12 atoms, 40 k-points, bands at 5 k-points): 45 s on 16 vCPUs (AMD EPYC).", "Our DFT code, r²SCAN single point (12 atoms, 72 k-points): 8 s on 4 vCPUs (AMD EPYC).", "Our DFT code, HSE06 single point with band energies (12 atoms, 40 k-points, bands at 5 k-points): 29 s on 16 vCPUs (AMD EPYC).", "Our DFT code, r²SCAN single point with band energies (12 atoms, 126 k-points, bands at 4 k-points): 7 s on 4 vCPUs (AMD EPYC).", "Our DFT code, r²SCAN DFPT Γ-point phonons, permittivity and Born charges with their ground state (12 atoms, 72 k-points, further k-points of its own for the field's response): 28 s on 16 vCPUs (Intel Xeon).", "pydefect, finite-size charge corrections, 68 runs: 1 to 4 s each on 4 vCPUs (AMD EPYC), summing to 2.5 min.", "Its runs, timed or not, include those on the perfect crystal, and the semilocal search for the defect's structures."]}}